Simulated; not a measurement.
{"material": "amorphous Hf₅₄Si₃₃Al₁₃ oxide", "nominal_atomic_percent": {"Al": 4.43, "Hf": 18.4, "O": 65.93, "Si": 11.24}, "how_its_cells_were_made": "The learned potential PET-MAD-S 1.6 cooled 6 melts of about 98 atoms (starting temperature 3900 to 4500 K) at 86 to 99 K/ps, with its pressure corrected to DFT's, to 45% of their starting temperature, and then to 300 K in a few ps. VASP, in r²SCAN+rVV10 without spin, then relaxed each glass's atoms and volume at 0 K. Springs kept the hot anions from pairing. So fast a quench leaves more disorder than a real glass has, and the composition may really crystallise or unmix.", "cell": "Number 2 of 6. One cell's values scatter about the glass's.", "atoms_in_the_cell": {"Al": 4, "Hf": 18, "O": 64, "Si": 11}, "structure": {"method": "A learned potential's quench, last relaxed in r²SCAN+rVV10 by our DFT code.", "cubic_cell_side_angstrom": 10.874, "positions_angstrom": {"Al": [[6.73, 9.17, 7.52], [7.53, 7.68, 3.45], [10.69, 4.7, 7.77], [7.01, 10.49, 4.71]], "Hf": [[5.93, 6.7, 0.16], [3.29, 2.34, 10.46], [8.46, 0.62, 10.06], [9.62, 10.45, 7.14], [5.23, 4.4, 8.14], [3.69, 7.16, 7.8], [8.53, 4.4, 9.96], [5.07, 3.94, 2.24], [10.75, 4.17, 4.32], [4.9, 1.78, 5.49], [7.84, 2.42, 3.9], [10.78, 7.68, 3.93], [3.29, 6.86, 2.82], [9.43, 10.24, 2.26], [9.06, 8.17, 9.87], [1.72, 1.81, 7.03], [0.66, 0.62, 10.43], [7.74, 2.85, 7.1]], "O": [[8.98, 8.61, 3.44], [8.36, 1.13, 7.97], [2.02, 1.39, 9.12], [9.1, 4.04, 7.98], [5.29, 10.08, 7.82], [6.74, 4.76, 0.55], [2.09, 6.7, 8.93], [3.87, 5.04, 3.93], [9.92, 0.69, 0.79], [10.51, 5.54, 9.35], [5.59, 8.49, 0.95], [7.3, 4.12, 2.86], [2.44, 7.53, 1.14], [5.9, 7.59, 7.09], [0.09, 0.02, 3.43], [9.83, 2.39, 3.42], [4.12, 8.55, 3.18], [3.76, 3.6, 9.13], [5.25, 2.4, 0.94], [8.69, 3.49, 5.39], [7.77, 6.69, 10.03], [9.45, 0.73, 5.46], [0.27, 7.58, 10.66], [1.55, 9.91, 0.24], [3.35, 3.1, 5.78], [6.84, 3.77, 9.0], [3.42, 0.65, 6.56], [6.93, 6.75, 4.73], [7.88, 9.45, 8.83], [10.2, 10.7, 9.23], [8.36, 7.02, 6.96], [8.81, 9.31, 0.52], [10.2, 8.35, 8.15], [1.48, 5.14, 0.21], [7.92, 0.42, 3.26], [4.74, 5.88, 1.61], [1.3, 2.47, 0.44], [0.96, 3.48, 7.66], [3.35, 8.77, 6.7], [1.79, 7.18, 3.98], [7.44, 6.69, 2.0], [6.54, 9.16, 3.39], [3.18, 3.63, 1.41], [6.96, 1.42, 5.44], [9.92, 5.93, 3.88], [6.58, 5.04, 6.69], [9.25, 4.9, 0.99], [8.85, 2.53, 10.29], [7.71, 9.7, 6.14], [3.72, 5.55, 6.63], [5.63, 2.68, 7.09], [0.2, 8.67, 2.13], [4.15, 0.57, 10.54], [1.52, 4.81, 5.18], [0.57, 0.26, 7.0], [10.33, 8.5, 5.72], [5.01, 10.84, 2.09], [5.45, 2.65, 3.76], [5.17, 10.52, 5.24], [0.79, 2.2, 5.1], [4.93, 6.31, 9.24], [6.8, 0.4, 0.18], [0.85, 4.17, 2.61], [10.75, 6.05, 6.68]], "Si": [[1.19, 8.48, 0.87], [3.09, 4.64, 5.33], [5.28, 9.27, 2.35], [4.25, 10.11, 6.59], [5.36, 0.77, 0.71], [7.87, 5.14, 1.73], [10.57, 1.22, 4.4], [9.94, 7.41, 6.86], [6.95, 6.55, 6.31], [0.97, 6.22, 10.0], [1.56, 3.89, 1.24]]}}, "density": {"method": "The volume that VASP's r²SCAN+rVV10 gave after the learned potential's quench.", "known_error": "It was 4% from the measured density (root mean square) in 45 oxide glasses and dense films.", "g_per_cm3": 6.01}, "thermal_conductivity": {"method": "Calculated by the harmonic theory of Allen and Feldman, in r²SCAN+rVV10 without spin, by our plane-wave PAW DFT code. That relaxed the cell's atoms again at its volume, to 0.003 eV/Å, and found its force constants by perturbation theory, at 500 eV and Γ. They were interpolated to 4×4×4 wavevectors, with the long-ranged forces of the Born charges. A mode's diffusivity sums its couplings to the others by the heat flux, and we gave that sum's delta function a Gaussian's standard deviation of 1.3 meV, which is four spacings of the lower half of the modes. The modes have Bose–Einstein statistics, and the structure is frozen at every temperature. Anharmonicity, the long free paths of sound waves, any electrons' heat and a film's interfaces are left out.", "known_error": "It usually reads low, and it failed its check on films. For about 55 bulk oxide glasses at room temperature, it gave a median 0.8 of the measured value, and 0.65 to 1.1 for eight in ten. About a quarter of those were measured as diffusivities, which we multiplied by our own heat capacities. For 19 oxide and nitride films the median was 0.8 too, but that range was 0.5 to 1.6, and it predicted the changes between one laboratory's films no better than assuming none. In–Zn and In–Ga–Zn oxides read 0.45 to 0.75, and no oxide of Hf or Zr could be checked. Other temperatures are nearly unchecked, and the cold values can be much lower still, as Si₃N₄'s was at 100 K.", "at_300_k_w_per_m_k": 0.644, "along_x_y_and_z_at_300_k_w_per_m_k": [0.582, 0.69, 0.66], "by_temperature_w_per_m_k": {"100 K": 0.342, "150 K": 0.457, "200 K": 0.539, "250 K": 0.599, "300 K": 0.644, "400 K": 0.704, "500 K": 0.741, "600 K": 0.764}}, "dielectric_response": {"method": "Perturbation theory in r²SCAN+rVV10 by our DFT code, on a shifted 2×2×2 mesh, with the ions' part from the harmonic modes at Γ. One soft mode can dominate that part in a cell.", "known_error": "These weren't themselves checked against measurements. In 356 oxide cells both constants were a median 2% above those of a method in VASP, whose static constant erred by about 25% against measured oxides. That one was 1.6 to 1.8 times too high for five of nine films with much La or Zr, and only 0.4 to 0.6 of the four highest measured constants, those of Nb₂O₅, SrTa₂O₆, LaLuO₃ and a bismuth borate.", "electronic_dielectric_constant": 3.28, "static_dielectric_constant": 11.7, "mean_born_charges_e": {"Al": 2.89, "Hf": 4.66, "O": -2.08, "Si": 3.45}}, "run_times": ["r²SCAN+rVV10 relaxation, perturbation theory with a field and Allen–Feldman sums in our DFT code (97 atoms): 632 s on 16 vCPUs (AMD EPYC)."]}